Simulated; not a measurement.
{"formula": "NbCrAlC", "space_group": "P6_3mc", "property": "relaxed structure and formation energy", "method": {"name": "r²SCAN", "program": "dft", "known_error": "On magnetic metals in our tests, it missed measured formation enthalpies by 0.08 eV per atom and volumes by 2% on average. Its competing phases and elements may have used any of our builds. Put on one zero, their energies agreed within 0.13 meV per atom in nine of ten, but about one magnetic run in fifty ended in another state."}, "notes": ["A learned potential took the relaxation's first steps, and DFT finished it. No distortion of lower symmetry was looked for, except any that an order of spins or orbitals brings, so the crystal may be unstable against one.", "The hull is built from a list of measured and predicted phases of these elements, in the same method. Most of those were relaxed by a learned potential and then loosely by DFT, which in a few left the potential's cell as it was.", "In our tests the cohesive energies of 22 transition metals missed by 0.4 eV per atom on average, and a compound carries its elements' errors in proportion.", "The states at the Fermi level are averaged over about 0.1 eV.", "The formation energy is relative to bcc Nb, antiferromagnetic bcc Cr, fcc Al and graphite.", "Our list of phases has no other structure of this formula, so none was compared.", "r²SCAN puts the magnetic metals Cr, Fe and Co too low in energy beside many of their compounds, so one that has been made can seem unstable, most of all where that element is among its competing phases. In our tests, the formation energies of CoSb, Co₂P, Zr₂Co, HfCo₂, FeGe, FeSi and Cr₃Si lay about 0.1 to 0.2 eV per atom above measured ones, but those of Pt's alloys with Cr or Fe (CrPt₃, FePt, FePt₃ and Fe₃Pt) lay about as far below.", "r²SCAN can give a metal moments that are too large, or that the real one lacks, and can choose the wrong order."], "caution": "Some of these results are doubtful; see the notes after them.", "structure": {"cell": {"a": 3.013, "c": 13.493}, "sites": [["Nb", "2b", "1/3", "2/3", 0], ["Cr", "2b", "1/3", "2/3", 0.3278], ["Al", "2b", "1/3", "2/3", 0.6688], ["C", "2a", 0, 0, 0.4009]], "relaxed_in": "r²SCAN", "before_relaxation": {"source": "a calculated one from the Open Quantum Materials Database", "space_group": "P6_3mc", "cell": {"a": 3.009, "c": 13.242}, "sites": [["Nb", "2b", "1/3", "2/3", 0], ["Cr", "2b", "1/3", "2/3", 0.3267], ["Al", "2b", "1/3", "2/3", 0.6735], ["C", "2a", 0, 0, 0.3993]]}}, "values": {"formation_energy_eV_per_atom": -0.303, "energy_above_hull_meV_per_atom": 135, "cohesive_energy_eV_per_atom": 5.58, "band_gap_eV": 0.0, "states_at_fermi_level_per_eV_per_atom": 0.34, "unenhanced_sommerfeld_coefficient_mJ_per_K2_per_mol_of_atoms": 0.8, "density_g_per_cm3": 5.76, "volume_Å3_per_atom": 13.26, "magnetic_order": "antiferromagnetic", "kind_of_order_is_decided_in_this_method": true, "net_moment_μB_per_formula_unit": 0.0, "dimensions_of_bonding": 3, "is_polar": true, "nearest_neighbours_Å": {"Cr–C": 2.0, "Nb–C": 2.19, "Cr–Al": 2.76}, "neighbours": {"Nb": "3 C at 2.19 Å, 3 Al at 2.87 Å, 3 Cr at 2.90 Å and 6 Nb at 3.01 Å", "Cr": "3 C at 2.00 Å, 3 Al at 2.76 Å, 3 Nb at 2.90 Å and 6 Cr at 3.01 Å", "Al": "3 Cr at 2.76 Å, 3 Nb at 2.87 Å and 6 Al at 3.01 Å [anticuboctahedron]", "C": "3 Cr at 2.00 Å and 3 Nb at 2.19 Å [CCr₃Nb₃ octahedron, angles 87 to 98°]"}, "lowest_mixture_of_other_formulas": [{"formula": "CrAl", "space_group": "Pm-3m", "share_of_atoms": 0.5, "formation_energy_eV_per_atom": -0.232, "structure_is_by_analogy": true}, {"formula": "Nb6C5", "space_group": "P3_112", "share_of_atoms": 0.458, "formation_energy_eV_per_atom": -0.702, "structure_is_by_analogy": true}, {"formula": "C", "share_of_atoms": 0.042}], "energy_above_that_mixture_meV_per_atom": 135}, "notes_on_the_results": {"notes": ["Through its 3 C, Nb shares edges with 3 Cr, and corners with 6 Nb (Nb–C–Nb 87°) and 3 Cr. Through its 3 C, Cr shares edges with 3 Nb, and corners with 3 Nb and 6 Cr (Cr–C–Cr 98°). That count leaves out Al.", "A non-collinear magnetic order, of which none was calculated, is likely to be lower.", "In its magnetic order, a distortion shifts atoms by up to 0.03 Å, which is averaged out in the structure that is given."]}, "run_times": {"relaxation_and_ground_state": ["The learned potential PET-OMat, first guess at the structure, which DFT may not use (8 atoms): 10 s on 4 vCPUs (AMD EPYC).", "r²SCAN single point, 13 runs (8 atoms): from 12 s (507 k-points, light settings) to 38 s (1,024 k-points, spin-polarised) on 4 vCPUs (Intel Xeon), summing to 4.8 min.", "r²SCAN single point, 14 runs (spin-polarised): from 18 s (16 atoms, 338 k-points, light settings) to 1.7 min (32 atoms, 256 k-points) on 16 vCPUs (Intel Xeon), summing to 10 min.", "r²SCAN relaxation, 7 runs (spin-polarised): from 23 s (8 atoms, 432 k-points, 7 steps) to 2.5 min (32 atoms, 108 k-points, 6 steps) on 16 vCPUs (Intel Xeon), summing to 8.5 min.", "r²SCAN single point with band energies (32 atoms, 256 k-points, bands at 132 k-points, spin-polarised): 2.8 min on 16 vCPUs (Intel Xeon).", "Together these used 6.0 vCPU-hours."]}}